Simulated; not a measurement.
{"fragment": "Rh(CH2CHCH2)3", "formula": "RhC9H15", "covered_by": "O*, 8 in the cell, or 5.1 a nm²", "face": "Rh(111)", "about": "Part of a network of reactions for the thermal atomic layer deposition of Rh on itself. The slab was cut from the crystal at rev-vdW-DF2's lattice (a = 3.811 Å), and is 6.6 Å thick, with its lowest 50% of atoms held. In rev-vdW-DF2's tests of this slab with Cl, CO and an adatom, a finer k-mesh than the energies' moved an energy of adsorption by up to 0.01 eV (0.6%), a wider cell (where the site was the same) by 0.04 eV (2.1%), and more held layers by 0.06 eV (3.0%), where the percentages are of those energies' mean size. The clean slab has no moment in rev-vdW-DF2, but r²SCAN+rVV10 has a magnetic state that is 3 meV an atom lower, which isn't used.", "method": "Plane-wave PAW DFT in our DFT code. rev-vdW-DF2 made the structures and vibrations, from starts that learned potentials proposed, and r²SCAN+rVV10, optB88-vdW and RPBE are single points on those structures. optB88-vdW is close kin to rev-vdW-DF2, so their agreement shows little. RPBE has no dispersion, so it binds large fragments too weakly, to the slab and to each other. A star marks what is adsorbed. Energies are electronic, with no zero-point energy unless they say so. PET-MAD ran with D3 dispersion. The slab is Rh100, with its lowest 50 atoms held, in a cell of 1.57 nm² by 27.5 Å, with a dipole correction. Its k-mesh is 2×2 shifted for structures and 3×3 for energies, which are extrapolated from a Gaussian smearing of 0.2 eV. Each energy had a search for lower electronic states. rev-vdW-DF2's also tested for a magnet, and the other methods have spin only where it found one. In a bond or a structure the slab's atoms are marked (s) and the layer's (l), and z is from the slab's highest atom under the layer alone. Atoms count as bonded within 1.22 times the sum of their covalent radii plus 0.1 Å, and hollows of different stacking aren't told apart. Wavenumbers are with the slab held still, so by the reduced mass the stretch of a bond to one of its atoms is too low, by up to about half where that atom is much the lighter. The layer is held still too, so the stretch of a heavy atom's bond to one of its light atoms can be several times too low. The layer's copies are spectators, and whatever the equation names is added to them. Every structure has that same count, which stay whole on the slab but are arranged anew, and its energy is taken against the layer alone, as its own search arranged it, which needn't be the lowest way. What is added can squeeze the spectators into the rest of a small cell, which can cost more than on a wide face at this coverage. Only a metal atom that is added, bare or in a complex, may bond to spectators, and not if one of its ligands is their like. Any other bond to one counts as another species, and so as another step. Whether such a layer would form, or last at a process's temperature, isn't tested here.", "the_layer_alone_in_rev-vdW-DF2": {"copies_by_their_bonds": {"O to 3 Rh": 8}}, "known_errors": ["Against 9 binding energies of H, O and small molecules on Ru, Rh and Ir, derived from measurements, the mean absolute error was 0.33 eV (29% of the mean size) in rev-vdW-DF2, 0.49 (43%) in r²SCAN+rVV10, 0.33 (29%) in optB88-vdW and 0.29 (25%) in RPBE. In rev-vdW-DF2, all of them were too strong. RPBE's error is mostly that of NH₃ and two alkanes, which it binds too weakly or not at all. In rev-vdW-DF2, 7 differences between them of over 0.2 eV (0.61 on average) were 25% off, and 100% had the right sign. So rev-vdW-DF2 missed our pass mark (0.2 eV and 25%, with differences under 50% off and 85% right in sign). Trends between faces are barely tested. No measured case had a halogen, a precursor or a large ligand, or was on Mo or a compound.", "In all 26 whole reactions that were checked against tabulated enthalpies (of metal halides, carbonyls and RuO₄), all four methods put the way from the gaseous precursor to the film too far uphill, by a mean 1.6 to 1.9 eV a molecule (47% to 57% of the mean size). Their spread doesn't show this error, and how it's shared among the steps is unknown.", "That check is of clean faces. Among spectators only two values were checked, water's binding among O on Ru and CO's barrier to burning among O on Rh (with 0.44 of a layer, against the measured 0.5), and the mean absolute error was 0.18 eV (20% of the mean size) in rev-vdW-DF2, 0.33 (37%) in r²SCAN+rVV10, 0.18 (21%) in optB88-vdW and 0.27 (30%) in RPBE. These are too few for a pass.", "A lower arrangement may exist. A fragment that is no step's reactant has seldom had such a start.", "Of 161 random states and tops on covered faces, a search twice as long from another seed found one lower by over 0.1 eV for 29 (18%), by 1.12 eV at most, and only a higher one for 25. It found one for 1 of the 2 that had none.", "In 14 random cases with no spin in the narrower cells, VASP's r²SCAN+rVV10 gave the saddles' heights over their two ends within 0.008 eV of this program's on average (1.0% of their mean size), and 0.04 eV at worst."], "search": "The learned potential PET-MAD relaxed 56 starts, and then 32 changes to the lowest. The starts brought the free molecule down onto the layer or into a hole in it, or took its poses from the clean face, so a lower form may lie behind a barrier. One more had DFT's state on the clean face, held while the spectators settled. Some were set aside, as it broke up (2 starts). Another learned potential relaxed the lowest again. DFT relaxed 7 of the proposed structures.", "reaction": "Rh(CH2CHCH2)3(g) → Rh(CH2CHCH2)3*", "its_energy_eV": {"covered": {"rev-vdW-DF2": -1.85, "r²SCAN+rVV10": -2.45, "optB88-vdW": -1.88, "RPBE": 1.03, "range": "3.48 eV, 193% of their mean size (0.60 eV without RPBE)", "signs": "differ, but only by RPBE's"}, "clean": {"rev-vdW-DF2": -2.86, "r²SCAN+rVV10": -3.39, "optB88-vdW": -2.84, "RPBE": -0.22}}, "rise_from_the_clean_face_eV": {"rev-vdW-DF2": 1.01, "r²SCAN+rVV10": 0.93, "optB88-vdW": 0.97, "RPBE": 1.25, "range": "0.32 eV, 31% of their mean size (0.08 eV without RPBE)", "signs": "agree"}, "in_rev-vdW-DF2": {"bonded": "Rh to 3 Rh; C to 1 Rh (×3); C to 2 Rh; H to 1 Rh", "bonded_on_the_clean_face": "Rh to 3 Rh; C to 1 Rh (×3); C to 2 Rh; H to 1 Rh", "bonds_to_the_slab_Å": {"Rh1–Rh(s)": [2.62, 2.65, 2.65], "C7–Rh(s)": [2.12], "C10–Rh(s)": [2.14], "C18–Rh(s)": [2.1], "C23–Rh(s)": [2.13, 2.48], "H24–Rh(s)": [1.86]}, "own_bonds_Å": {"Rh1–C2": 2.18, "Rh1–C5": 2.29, "C2–C5": 1.41, "C5–C7": 1.47, "Rh1–C13": 2.22, "C10–C13": 1.47, "Rh1–C15": 2.15, "C13–C15": 1.42, "Rh1–C21": 2.18, "C18–C21": 1.49, "C21–C23": 1.47, "C23–H24": 1.18}, "bader_charge_e": 0.0, "bader_charges_e": {"Rh1": 0.35, "C2": -0.09, "C5": -0.06, "C7": -0.1, "C10": -0.11, "C13": -0.06, "C15": -0.09, "C18": -0.12, "C21": -0.04, "C23": -0.16}, "work_function_eV": {"the_layer_alone": 6.08, "with_it": 5.01}, "wavenumbers_cm-1": "72 79 110 123 150 160 168 187 196 216 229 240 293 332 365 374 398 404 413 426 448 492 512 529 591 637 647 703 740 768 808 870 885 889 916 926 940 953 986 990 998 1004 1007 1024 1071 1116 1155 1165 1171 1213 1217 1264 1351 1359 1363 1380 1395 1404 1460 1471 2146 2865 2916 2934 2939 2993 3000 3003 3008 3015 3019 3023 3028 3096 3098", "to_the_nearest_spectators_Å": ["H25–O(l) 2.86", "H12–O(l) 2.92", "H19–O(l) 3.09"], "structure_Å": "Rh1 0.00 0.00 2.05; C2 -1.12 0.67 3.80; H3 -1.87 -0.07 4.11; H4 -0.41 0.94 4.58; C5 -1.46 1.60 2.80; H6 -0.87 2.52 2.73; C7 -2.78 1.64 2.16; H8 -3.24 2.64 2.30; H9 -3.46 0.86 2.51; C10 2.86 1.45 2.18; H11 3.10 2.50 2.39; H12 3.76 0.82 2.28; C13 1.75 0.97 3.01; H14 1.27 1.75 3.61; C15 1.61 -0.38 3.42; H16 2.30 -1.13 3.01; H17 1.20 -0.62 4.40; C18 0.03 -3.14 2.08; H19 1.05 -3.19 2.47; H20 -0.49 -4.09 2.32; C21 -0.76 -1.98 2.57; H22 -0.78 -1.89 3.67; C23 -2.05 -1.79 1.88; H24 -2.55 -2.85 1.76; H25 -2.80 -1.20 2.42; Rh(s) -1.49 -0.87 0.04; Rh(s) 1.27 -0.86 -0.06; Rh(s) -0.10 1.53 -0.10; Rh(s) -2.79 1.50 0.04; Rh(s) 2.60 1.49 0.06; Rh(s) -0.04 -3.19 -0.02; Rh(s) -2.75 -3.17 -0.06; O(l) -5.38 -1.64 1.25; O(l) 5.20 -1.50 1.26; O(l) 3.80 -3.93 1.25"}, "doubts": ["Some of these results are doubtful; see the notes after them."], "notes_on_the_results": {"doubts": ["On PET-MAD 8 of 64 starts of Rh(CH2CHCH2)3* on the clean face broke up, so it may split as it lands. Its state is only the lowest that stayed whole."]}, "run_times": ["a search for a fragment's layers with the learned potential PET-MAD (133 atoms): 1,316 s on 16 vCPUs (AMD EPYC).", "anneals by molecular dynamics, and relaxations with a learned potential, and not DFT (108 atoms): 112 s on one shared H100.", "relaxations with a learned potential, and not DFT, 2 runs (108 to 133 atoms): 1 to 2 s each on one shared H100.", "rev-vdW-DF2 relaxation of a slab in our DFT code, 11 runs (108 to 133 atoms): 73 to 2,062 s each on 16 vCPUs (AMD EPYC, AMD EPYC 9755, Intel Xeon).", "rev-vdW-DF2 single point on a slab in our DFT code, with a search for lower electronic states, 4 runs (108 to 133 atoms): 65 to 2,402 s each on 16 vCPUs (AMD EPYC, AMD EPYC 9755).", "a search for a fragment's poses with the learned potential PET-MAD (125 atoms): 641 s on 16 vCPUs (AMD EPYC).", "a search for a fragment's poses among spectators with the learned potential PET-MAD (133 atoms): 521 s on 16 vCPUs (Intel Xeon).", "a search for spectators' places around a held fragment with the learned potential PET-MAD (133 atoms): 78 s on 16 vCPUs (AMD EPYC).", "r²SCAN+rVV10 single point on a slab in our DFT code, with a search for lower electronic states, 2 runs (108 to 133 atoms): 341 to 1,044 s each on 16 vCPUs (AMD EPYC, AMD EPYC 9755).", "optB88-vdW single point on a slab in our DFT code, with a search for lower electronic states, 2 runs (108 to 133 atoms): 108 to 234 s each on 16 vCPUs (AMD EPYC, Intel Xeon 6975P-C).", "RPBE single point on a slab in our DFT code, with a search for lower electronic states, 2 runs (108 to 133 atoms): 83 to 251 s each on 16 vCPUs (AMD EPYC, AMD EPYC 9755).", "rev-vdW-DF2 force constants of an adsorbate by finite differences in our DFT code, 5 runs (133 atoms): 2,035 to 3,278 s each on 16 vCPUs (AMD EPYC 9755, Intel Xeon 6975P-C)."]}